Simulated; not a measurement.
{"material": "amorphous B₆₈H₂₇N₅ at 1.881 g/cm³", "nominal_atomic_percent": {"B": 68.0, "H": 27.0, "N": 5.0}, "how_its_cells_were_made": "Learned potentials (NEPs) cooled 6 melts of about 122 atoms (starting temperature 2300 to 2600 K) at 4.9 to 21 K/ps, at the stated density. Of several coolings of each, the amorphous one of lowest energy was annealed by the learned potential PET-MAD. The amorphous ones were 6 from NEP89. VASP, in r²SCAN+rVV10 without spin, then relaxed each glass's atoms at 0 K. Springs hindered gas molecules from forming while it was hot. The density is an input. So fast a quench leaves far more dangling bonds than a real film has, and the composition may really crystallise or unmix.", "caution": "Some of these results are doubtful; see the notes after them.", "remarks": ["The cells together hold free molecules, which a real film might lose: 1 H3N."], "cell": "Number 4 of 5. One cell's values scatter about the glass's.", "atoms_in_the_cell": {"B": 83, "H": 33, "N": 6}, "structure": {"method": "A learned potential's quench, last relaxed in r²SCAN+rVV10 by our DFT code.", "cubic_cell_side_angstrom": 9.639, "positions_angstrom": {"B": [[5.85, 3.17, 5.61], [5.89, 7.75, 2.15], [6.46, 1.97, 6.75], [7.06, 8.32, 9.14], [1.93, 1.26, 4.72], [7.76, 2.17, 7.99], [6.78, 7.61, 4.62], [5.83, 5.89, 4.46], [1.99, 6.49, 0.64], [4.24, 2.85, 5.98], [5.15, 1.15, 7.59], [2.59, 3.93, 5.24], [4.03, 8.07, 8.85], [4.46, 6.05, 5.38], [2.16, 8.8, 8.49], [3.18, 4.86, 7.9], [1.34, 1.84, 3.29], [3.0, 9.46, 4.7], [4.43, 5.92, 8.67], [7.81, 4.05, 3.49], [2.95, 9.4, 1.8], [3.75, 1.55, 1.72], [0.36, 7.97, 8.22], [0.46, 6.46, 9.17], [3.89, 6.1, 6.93], [6.79, 4.36, 4.81], [7.36, 5.43, 6.44], [3.62, 1.36, 5.18], [3.15, 7.61, 7.36], [8.13, 0.6, 7.16], [7.41, 7.18, 6.23], [1.15, 7.96, 0.15], [6.02, 8.2, 6.13], [2.11, 0.79, 7.75], [6.27, 9.55, 0.46], [5.4, 9.13, 8.62], [4.75, 0.35, 4.16], [2.95, 3.49, 6.86], [8.65, 0.98, 8.8], [8.89, 6.23, 6.16], [8.53, 6.8, 3.1], [4.25, 7.58, 6.11], [4.17, 2.97, 2.88], [1.8, 0.02, 3.23], [6.12, 2.38, 8.38], [5.77, 4.98, 5.96], [4.59, 0.05, 2.43], [3.58, 1.6, 7.01], [2.91, 5.47, 5.52], [7.17, 1.59, 0.05], [1.2, 3.08, 6.05], [2.73, 2.79, 4.06], [2.49, 0.51, 6.14], [0.98, 1.29, 6.37], [3.1, 5.23, 9.55], [9.54, 6.32, 4.48], [1.54, 7.71, 6.96], [8.48, 7.64, 4.92], [2.81, 8.29, 0.49], [5.4, 1.13, 9.31], [2.69, 8.37, 5.89], [4.72, 2.38, 4.39], [1.97, 1.16, 1.83], [7.64, 9.07, 4.12], [1.55, 5.14, 8.52], [8.82, 4.71, 5.01], [8.83, 9.42, 5.24], [0.47, 6.4, 7.4], [3.46, 8.71, 3.26], [7.16, 8.61, 7.41], [6.53, 6.59, 3.09], [2.14, 6.07, 6.94], [7.99, 9.53, 0.31], [1.65, 2.45, 7.68], [8.58, 8.89, 8.43], [6.24, 4.85, 3.17], [7.67, 5.43, 2.36], [9.14, 5.14, 3.26], [3.77, 6.79, 0.38], [6.37, 0.22, 6.59], [2.49, 2.74, 2.35], [5.16, 1.58, 2.9], [6.12, 9.33, 4.88]], "H": [[3.24, 4.34, 0.65], [0.51, 8.53, 0.96], [0.21, 2.21, 3.32], [1.06, 6.59, 4.45], [1.69, 6.13, 1.74], [1.25, 1.2, 0.88], [8.93, 7.6, 2.34], [3.62, 7.53, 3.3], [7.66, 5.34, 1.17], [9.14, 6.06, 0.1], [8.39, 3.15, 7.81], [7.97, 9.43, 3.04], [7.62, 4.74, 7.38], [2.03, 3.65, 1.77], [4.11, 2.75, 0.0], [0.0, 3.54, 8.56], [5.06, 8.06, 6.96], [0.45, 4.72, 2.7], [3.34, 1.37, 9.35], [8.57, 9.42, 1.32], [6.96, 7.2, 9.56], [0.86, 8.93, 3.31], [7.4, 2.35, 0.94], [5.27, 4.13, 1.45], [5.57, 5.6, 8.75], [1.19, 3.32, 9.63], [8.89, 2.84, 5.75], [7.98, 2.93, 3.14], [4.48, 6.7, 1.35], [4.31, 5.04, 2.36], [0.09, 1.37, 9.05], [6.28, 1.74, 2.55], [5.7, 3.47, 8.6]], "N": [[1.02, 3.59, 8.66], [4.98, 4.26, 2.42], [9.28, 0.66, 6.14], [9.57, 3.59, 5.66], [5.7, 8.98, 1.7], [4.12, 1.76, 0.26]]}}, "density": {"method": "It's an input.", "g_per_cm3": 1.88}, "pressure": {"method": "The static pressure at that density, in r²SCAN+rVV10 by our DFT code.", "known_error": "It was within 1.5 GPa of VASP's in 19 films. It depends on the quench, and isn't a prediction of a deposited film's stress.", "gpa": 2.3}, "thermal_conductivity": {"method": "Calculated by the harmonic theory of Allen and Feldman, in r²SCAN+rVV10 without spin, by our plane-wave PAW DFT code. That relaxed the cell's atoms again at its volume, to 0.003 eV/Å, and found its force constants by perturbation theory, at 500 eV and the k-point (¼, ¼, ¼). They were interpolated to 4×4×4 wavevectors, with the long-ranged forces of the Born charges. A mode's diffusivity sums its couplings to the others by the heat flux, and we gave that sum's delta function a Gaussian's standard deviation of 2 meV, which is four spacings of the lower half of the modes. The modes have Bose–Einstein statistics, and the structure is frozen at every temperature. Anharmonicity, the long free paths of sound waves, any electrons' heat and a film's interfaces are left out.", "known_error": "It failed its check, and can read far too low. For 17 films of silicon nitride, silicon and carbon at room temperature, it gave a median 0.7 of the measured value, and 0.4 to 1.0 for eight in ten. It told them apart no better than one constant does. Hydrogenated silicon came out at a third of the measured value, and a bulk diamond-like carbon at under a tenth. Three carbon films read 0.8 to 1.5 at room temperature, and 0.4 to 0.9 at 100 K.", "cautions": ["Some of these results are doubtful; see the notes after them."], "at_300_k_w_per_m_k": 0.904, "along_x_y_and_z_at_300_k_w_per_m_k": [0.899, 1.08, 0.736], "by_temperature_w_per_m_k": {"100 K": 0.318, "150 K": 0.504, "200 K": 0.665, "250 K": 0.798, "300 K": 0.904, "400 K": 1.05, "500 K": 1.15, "600 K": 1.2}, "notes_on_the_results": {"cautions": ["In this cell, halving or doubling the Gaussian changes the value at 100 K by 27%."]}}, "dielectric_response": {"method": "Perturbation theory in r²SCAN+rVV10 by our DFT code, on a shifted 2×2×2 mesh, with the ions' part from the harmonic modes at Γ. One soft mode can dominate that part in a cell.", "known_error": "These weren't checked against measurements, and defect levels in a quenched cell's gap can inflate them. In 16 cells the electronic constant was a median 7% above that of a method in VASP, and the static one 11%.", "electronic_dielectric_constant": 8.43, "static_dielectric_constant": 10.4, "mean_born_charges_e": {"B": 0.15, "H": -0.08, "N": -1.62}}, "notes_on_the_results": {"caution": ["Some or all of this glass's cells have partly unmixed, into domains about as wide as a cell. So the values can depend on the cell's size, and needn't be a uniform glass's."], "remarks": ["One melt gave no relaxation. The relaxation stalled."]}, "run_times": ["r²SCAN+rVV10 relaxation, perturbation theory with a field and Allen–Feldman sums in our DFT code (122 atoms): 518 s on 16 vCPUs (AMD EPYC)."]}